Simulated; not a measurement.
{"formula": "HoTc2", "space_group": "P6_3/mmc", "property": "orbital make-up of the electronic states", "method": {"name": "r²SCAN, with Löwdin's projections of the states", "program": "our DFT code", "known_error": "In our tests on 61 crystals, our DFT code and VASP agreed within 0.05 eV on a centre and 1 point on a share nine times in ten, but another choice of orbitals often changes a share by 10 to 60% of itself, and typically moves a centre by 0.1 eV, or by 0.3 for an early metal's d and 0.7 for a metal's p."}, "notes": ["Our DFT code projects the states on free atoms' orbitals, made orthogonal by Löwdin's method, and our own script averages over energy, so counts and shares are approximate.", "A shell's centre is the mean energy of the middle 80% of its filled states, over all its element's atoms, and its marks are the means around their 10% and 90% points. Its count includes its share of the bonds, so a formally empty shell has one too.", "Energies are from the Fermi level, and states are counted down to −12 eV, or −17 for Ho 5d. A shell may have gaps between its marks, so its centre is a mean and needn't be a level. Weight in a distant band can pull a mark far out, and the centre too.", "Densities of states are of both spins, and are converged to about 5%, except beside narrow peaks and in dips. Those at the Fermi level are averaged over about 0.1 eV, so beside a steep edge they take in its tail.", "The rest of the states lies in shells that aren't named, such as most elements' outer s, or in no orbital, as between the atoms. Most metals' empty p shells aren't projected on, so their neighbours' counts and shares take in part of that weight.", "The d shell of Ho is wide enough to take in part of the neighbours' states, so its weight in the filled states and at the Fermi level can be too high.", "The remaining notes are on the crystal's structure and ground state.", "Ho is calculated as trivalent, with its 4f electrons held in the core, so their moment and levels are left out. Its PAW file is pslibrary's, regenerated with an added f projector that was set by agreement with VASP."], "structure": {"cell": {"a": 5.324, "c": 8.825}, "sites": [["Ho", "4f", "1/3", "2/3", 0.063], ["Tc", "2a", 0, 0, 0], ["Tc", "6h", 0.8286, 0.6572, 0.25]], "relaxed_in": "r²SCAN", "starting_structure": "a calculated one from the Materials Project"}, "values": {"filled_shells": {"Ho 5d": {"electrons_per_atom": 2.2, "centre_eV": -2.12, "lower_mark_eV": -4.0, "upper_mark_eV": -0.5}, "Tc 4d": {"electrons_per_atom": 6.1, "centre_eV": -2.42, "lower_mark_eV": -4.1, "upper_mark_eV": -0.7}}, "states_at_the_fermi_level_per_eV_per_atom": 1.12, "mean_states_per_eV_per_atom_in_ranges_from_the_fermi_level": {"−1.5 to 0 eV": 1.05, "−0.3 to 0 eV": 0.76, "0 to 0.3 eV": 1.03, "0 to 1.5 eV": 0.92}, "shares_at_the_fermi_level_percent": {"Tc 4d": 77, "Ho 5d": 14, "the rest": 8}, "states_at_the_fermi_level_per_eV_per_atom_of_its_element": {"Ho 5d": 0.48, "Tc 4d": 1.3}}, "ground_state": {"method": "r²SCAN", "program": "our DFT code", "energy_above_hull_meV_per_atom": 0, "magnetic_order_without_4f_moments": "none"}, "notes_on_the_results": {"notes": ["Within 1.5 eV of the Fermi level the density of states, per eV and atom and averaged over about 0.1 eV, is highest (1.35) at −1.25 eV. Within 1.5 eV of the Fermi level it is lowest (0.41) at +1.45 eV."]}, "run_times": {"this_property": ["Our DFT code, r²SCAN single point with density of states (12 atoms, 256 k-points, 1,568-point k-mesh for the density of states): 18 s on 16 vCPUs (AMD EPYC)."]}}